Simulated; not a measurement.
{"formula": "La3Rh8Pd", "space_group": "R-3m", "property": "electric field gradients and quadrupole couplings", "method": {"name": "r²SCAN", "program": "our DFT code", "known_error": "In our tests on 74 crystals, 83 quadrupole couplings of various elements lay typically 10% from the measured ones, and within 25% four times in five, though small ones can be far off."}, "notes": ["The gradients are for atoms at rest. Vzz is the tensor's principal value of largest size. A coupling is the size of eQVzz/h, for the isotope's tabulated quadrupole moment Q (Stone, IAEA, INDC(NDS)-0833, 2021). A site's number counts its element's sites in the structure's order.", "The gradient at Pd is what is left of large parts that cancel. In our repeats of gradients over 0.3 × 10²¹ V/m² that passed our other checks, our DFT code's and VASP's sizes differed by over a quarter at 3 of 36 sites of Pd and 12 of 55 of Pt."], "caution": "Some of these results are doubtful; see the notes after them.", "structure": {"cell": {"a": 5.33, "c": 26.64}, "sites": [["La", "3a", 0, 0, 0], ["La", "6c", 0, 0, 0.1369], ["Rh", "6c", 0, 0, 0.3324], ["Rh", "18h", 0.1664, 0.8336, 0.253], ["Pd", "3b", 0, 0, 0.5]], "relaxed_in": "r²SCAN", "starting_structure": "a guess, made by putting other elements into another crystal's structure, and relaxing or resizing it with learned potentials"}, "values": {"sites": {"La1": {"Vzz_1e21_V_per_m2": 13.1, "asymmetry": 0.0, "Vzz_axis": "along c", "isotope": "139La", "quadrupole_coupling_size_MHz": 65.1, "highest_NQR_line_MHz": 14.0}, "La2": {"Vzz_1e21_V_per_m2": 1.07, "asymmetry": 0.0, "Vzz_axis": "along c", "isotope": "139La", "quadrupole_coupling_size_MHz": 5.32, "highest_NQR_line_MHz": 1.14}, "Rh1": {"Vzz_1e21_V_per_m2": 0.29, "asymmetry": 0.0}, "Rh2": {"Vzz_1e21_V_per_m2": -4.49, "asymmetry": 0.58}, "Pd": {"Vzz_1e21_V_per_m2": -12.2, "asymmetry": 0.0, "isotope": "105Pd", "quadrupole_coupling_size_MHz": 195, "highest_NQR_line_MHz": 58.5}}}, "ground_state": {"method": "r²SCAN", "program": "our DFT code", "energy_above_hull_meV_per_atom": 9, "magnetic_order": "none"}, "notes_on_the_results": {"notes": ["At Rh1, Rh2 and Pd, a coarser mesh of k-points may change the gradient by up to a quarter, or by 0.04 × 10²¹ V/m² where it is small."]}, "run_times": {"this_property": ["Our DFT code, r²SCAN single point with electric field gradients (12 atoms, 864 k-points): 11 s on 16 vCPUs (AMD EPYC).", "Our DFT code, r²SCAN single point with electric field gradients (12 atoms, 500 k-points): 28 s on 4 vCPUs (AMD EPYC).", "Together these used 4.8 vCPU-minutes."]}}